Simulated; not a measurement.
{"formula": "Pb2(SO4)F2", "space_group": "C2/c", "property": "point defect", "of": {"defect": "Tl on Pb's site"}, "method": {"name": "HSE06 supercell at one k-point, with the atoms held where r²SCAN left them after a search in PBEsol, and corrected for its size", "program": "VASP 6.6.1, with our DFT code for the band gap and the permittivities, and pydefect 0.10.1 for the correction"}, "notes": ["Charges from +1 to −1 were calculated, in a supercell of 54 atoms whose images lie 9.6 Å apart. There, at one mean-value k-point, away from Γ, VASP relaxed nine defect structures with PBEsol, and then, with r²SCAN, the best at each charge that the defect held. A relaxation stops, often at its first step in the second functional, once it is predicted to gain under 4 meV more in the first or 8 meV in the second, and that gain is counted. One that runs out of steps may have up to 50 meV left. The size correction (after Kumagai and Oba) uses a static permittivity of 20 to 40 by axis.", "Spin–orbit coupling is left out, and could move a level in the 6p shell of Tl by half an eV or more, though hardly one in its 6s shell.", "Only the nearest neighbours are listed, so longer bonds may be left out.", "In such a compound of Pb, HSE06's gap may be too wide as well as too narrow, and the levels' depths err with it.", "The remaining notes are on the crystal's structure and ground state.", "The gap in r²SCAN is typically 20 to 30% too narrow, by our tests.", "With spin–orbit coupling a gap in r²SCAN is usually too narrow, so it needn't be nearer the real one than the gap without."], "structure": {"cell": {"a": 14.317, "b": 4.434, "c": 8.643, "beta": 107.91}, "sites": [["Pb", "8f", 0.155, -0.0118, 0.0765], ["S", "4e", 0, 0.5463, 0.25], ["O", "8f", -0.0054, 0.2562, 0.6077], ["O", "8f", 0.0899, 0.3609, 0.2874], ["F", "8f", 0.2471, 0.4677, 0.1209]], "relaxed_in": "r²SCAN", "starting_structure": "a measured one from the Crystallography Open Database"}, "values": {"host_band_gap_eV": 5.05, "stable_charges": [1, -1], "transition_levels": [{"charges": "+1/-1", "above_valence_band_eV": 1.2, "below_conduction_band_eV": 3.85}]}, "ground_state": {"method": "r²SCAN", "program": "our DFT code", "energy_above_hull_meV_per_atom": 0, "magnetic_order": "none"}, "notes_on_the_results": {"notes": ["VASP then ran HSE06 on three of the defect's structures and on the perfect cell, with the atoms held. Those are the states that were stable in r²SCAN or might become so, and the hybrid hasn't tested any other charge. The valence-band top is the perfect cell's highest level, moved by r²SCAN's step from its k-point to the true top, and the gap of 5.1 eV is HSE06's by our DFT code. These values leave out spin–orbit coupling, which narrows the ground state's gap by 0.52 eV.", "As the Fermi level rises through the gap, the defect's charge goes from +1 to −1. (+1/−1) lies 1.20 eV above the valence-band top and 3.85 eV below the conduction-band bottom. It takes more than one electron at once (negative U), and there the charge 0 lies 0.36 eV higher.", "Counting from the valence-band top, the study from r²SCAN's energies, in the same gap, has (+1/−1) at 1.17 eV.", "At a charge of −1, it has 4 F at 2.68 to 2.84 Å and 4 O at 2.73 to 3.00 Å, where Pb had 4 F at 2.47 to 2.63 Å and 4 O at 2.54 to 2.84 Å. At a charge of +1, it has 4 O at 2.27 to 2.96 Å and 4 F at 2.27 to 2.29 Å, where Pb had 4 F at 2.47 to 2.63 Å and 4 O at 2.54 to 2.84 Å."], "on_the_method": {"known_error": "Only two deep acceptors' levels were checked, which were 0.06 and 0.13 eV deeper than measured."}}, "run_times": {"this_property": ["Our DFT code, r²SCAN single point (18 atoms, 36 k-points): 10 s on 4 vCPUs (AMD EPYC).", "Our DFT code, r²SCAN single point (18 atoms, 144 k-points): 8 s on 16 vCPUs (AMD EPYC).", "Our DFT code, HSE06 single point with band energies (18 atoms, 30 k-points, bands at 3 k-points): 94 s on 16 vCPUs (AMD EPYC).", "Our DFT code, r²SCAN single point with band energies (18 atoms, 80 k-points, bands at 4 k-points): 16 s on 4 vCPUs (AMD EPYC).", "Our DFT code, r²SCAN DFPT Γ-point phonons, permittivity and Born charges with their ground state (18 atoms, 36 k-points, further k-points of its own for the field's response): 27 s on 16 vCPUs (AMD EPYC).", "pydefect, finite-size charge corrections, 10 runs: 1 to 2 s each on 4 vCPUs (AMD EPYC), summing to 18 s.", "Its runs, timed or not, include those on the perfect crystal, and the semilocal search for the defect's structures."]}}